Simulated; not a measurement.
{"formula": "Sn2IF3", "space_group": "Cmcm", "property": "spin–orbit splittings at the band edges", "method": {"name": "r²SCAN with spin–orbit coupling", "program": "dft", "known_error": "In our tests on 11 semiconductors with no atom heavier than tellurium, r²SCAN's split-off energies were typically 5% under the measured ones (in Carrier and Wei, arXiv:cond-mat/0403409), while its gaps are usually too narrow, and its spin splittings have had only one test against measurement (Sakano et al., arXiv:1205.3005)."}, "notes": ["The bands, and so the gap, were made self-consistent with spin–orbit coupling, with no atom moved.", "The crystal has an inversion, which with time reversal keeps every level twofold, so no band's spins are split.", "Coordinates of k are in the reciprocal axes of the conventional cell.", "The remaining notes are on the crystal's structure and ground state.", "The gap of a halide in r²SCAN is typically 25 to 35% too narrow, by our tests.", "With spin–orbit coupling a gap in r²SCAN is usually too narrow, so it needn't be nearer the real one than the gap without."], "values": {"r²SCAN_gap_without_the_coupling_eV": 2.81, "r²SCAN_gap_with_the_coupling_eV": 2.69, "valence_top_at": "zone-boundary point k = (0, 1, 0)", "conduction_bottom_at": "Γ", "valence_spin_splitting_meV": 0, "valence_spin_splitting_coefficient_α_eV_Å": 0, "conduction_spin_splitting_meV": 0, "conduction_spin_splitting_coefficient_α_eV_Å": 0}, "structure": {"cell": {"a": 4.311, "b": 14.168, "c": 9.055}, "sites": [["Sn", "8f", 0, 0.1416, 0.0382], ["I", "4c", 0, 0.4987, 0.25], ["F", "4c", 0, 0.2077, 0.25], ["F", "8f", 0, 0.2902, 0.5399]], "relaxed_in": "r²SCAN", "starting_structure": "a calculated one from the Materials Project"}, "ground_state": {"method": "r²SCAN", "program": "dft", "energy_above_hull_meV_per_atom": 0, "magnetic_order": "none"}, "notes_on_the_results": {"notes": ["Without the coupling, the valence edge at the zone-boundary point k = (0, 1, 0) has three levels within 581 meV. With it, the second pair of levels there lies 337 meV lower than the first, and the third 679 meV lower. The closest fit to one threefold level has a split-off energy of 333 meV. That doesn't count as a value, since levels so far apart may be unrelated, and fit by chance.", "Without the coupling, the conduction edge isn't a threefold level that lies clear of the other bands, so it gets no split-off energy."]}, "run_times": {"this_property": ["r²SCAN+SOC single point with band energies (12 atoms, 48 k-points, with a search for the band edges over many further k-points): 15 s on 16 vCPUs (AMD EPYC)."]}}